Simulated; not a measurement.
{"property": "core-level binding energies and their shifts (XPS)", "surface": "Si(100)-(2×1), with one Cl on each dimer atom", "species": "C2H4 (ethylene), after a reaction on the surface. 2 of its C are each bonded to 1 Si of the surface. It has gone into one of the slab's bonds. Within the slab 1 Si–Si bond opened.", "structure_from": "r²SCAN+rVV10 in our DFT code relaxed it, after a search with a learned potential. That search was for the whole adsorbate and met this product on the way, so other products may lie lower, and the barrier to it wasn't calculated. In that functional it lies at -0.65 eV from the clean slab and the free adsorbate.", "series": ["Core levels of the products of the adsorption of the C2 hydrocarbons on Si(100)-(2×1), with one Cl on each dimer atom, changing the order of the C–C bond", "Core levels of the products of the adsorption of C2H4 on the Cl-ended (100) faces of Si and Ge, changing the share of Ge", "Core levels of the products of the adsorption of C2H4 on Si(100), changing how the surface is ended"], "slab": "The slab was cut from the bulk crystal, with 7 atomic layers and an H-capped back. The lowest 2 layers and their H are held. Here its cell has 56 Si, 20 H, 8 Cl and 2 C in all, on 1.18 nm², which makes 0.85 of the added species per nm².", "definition": "A binding energy is the energy that takes one electron out of that atom's core shell, with the other electrons relaxed and the nuclei held, as in the main line of an X-ray photoelectron spectrum (XPS). It counts from the clean face's vacuum level, with the substrate's own lines held where they are on the clean face, as spectra are aligned in practice. A measured spectrum counts from the sample's Fermi level, and so lies several eV lower, so it's the distances between the lines here, the substrate's included, that compare with one. A shift is this line less the other, so that a positive one is a higher binding energy. Its initial-state part is the change in the depth of the shell's Kohn–Sham level without a hole, and its final-state part is the rest, which is negative where the hole is better screened. Satellites, multiplets and vibrations are left out.", "method": "Plane-wave PAW DFT in VASP 6.6.1, in r²SCAN, HSE06 and PBEsol, all on that one structure, with a cutoff of 450 eV, real-space projectors, Gaussian smearing of 0.05 eV, a shifted 2×2 mesh, and the Coulomb kernel cut off across the vacuum. The PAW files are Si_GW, H, Cl_GW and C. Each energy is the difference of two self-consistent total energies, with and without the hole (ΔSCF). The hole is spherical and has no spin, and the rest of the core is frozen. The runs have no spin. The electron leaves the slab. Our own classical correction turns the thin slab, with a hole in every cell, into a thick solid with one hole. It treats the hole as a charge in a layered dielectric (after Komsa and Pasquarello, Phys. Rev. Lett. 110, 095505, 2013), whose permittivity is the slab's own answer to a field in r²SCAN. With a hole the bands' fillings are held, with few or no empty bands, so VASP's warnings of too few bands and of their order are expected. The energy is minimised until a step gains under 3 meV, or for at most 16 steps (twice, if those still gain over 30), in PBEsol from the ground state's orbitals, and then in each other functional from the last one's. That aims at the state which grows out of the ground state, though where the hole pulls an empty level down, electrons can drift into it. HSE06 took one point of that mesh, plus r²SCAN's change from there to the whole mesh. Charges are Bader's, from critic2, and count the hole's own. They're only a rough guide to a shift, since a hole makes its atom's basin swell, and the border between two atoms of one element moves easily. So a species' gain of Bader electrons overstates what the hole draws from the slab, most of all where its atom is bonded to the surface. A bond here is a distance within about 0.4 Å of the sum of two covalent radii.", "scale": "The calculation gives only differences, so each functional is made to match one measured line of each element, which no shift depends on: C 1s at 290.84 eV in CH4 gas (as given by Wang and Chong, 2025); Si 2p3/2 at 107.1 eV in SiH4 gas (our estimate from the 107.3 eV that Ozaki et al., 2016 give for Si 2p, which we take for the doublet's centre).", "known_errors": "Our lab check was on bare and ended faces of Si, Ge, diamond and SiC, small organic molecules on Si and Ge, and bare III–V faces. r²SCAN missed 31 measured shifts between two lines of one element in one sample by 0.12 eV on average, or 25% of their mean size (HSE06 by 0.12 eV and PBEsol by 0.14 eV), and by 0.6 at most, and had the right sign in 24 of the 25 of 0.2 eV or more. It missed 6 distances between lines of unlike elements by 0.17 eV on average, or 0.06% (HSE06 by 0.16 eV and PBEsol by 0.24 eV), and by 0.3 at most. In a change of those from one species or surface to another it missed by 0.23 eV, or 25% of the changes' mean size. That met our own marks. On the molecules by which we chose the PAW files, r²SCAN's shifts differed on average from those of all-electron PySCF, whose whole core relaxes, by 0.05 eV for C (1%; 10 molecules; 0.03 eV in the final-state part alone) and 0.18 eV for Si (7%; 6 molecules; 0.11 eV in the final-state part alone). In tests on a few insulators and semiconductors, a line moved by 0.03 eV on average and 0.16 at most with the holes twice as far apart, at the same coverage (21 holes, in PBEsol); by 0.03 eV on average and 0.10 at most with a thicker slab (9 holes, in PBEsol); by 0.01 eV on average and 0.08 at most with a finer k-mesh (15 holes, in PBEsol); by 0.03 eV on average and 0.13 at most with a cutoff of 600 eV and exact projectors (9 holes, in r²SCAN). No shift of a surface species from a free molecule was checked against measurements, and such a one also has the error of the face's vacuum level. The lines are for this coverage, and include the field of the species in the other cells. In three PBEsol tests outside metals, a quarter of the coverage moved a line by 0.14 to 0.37 eV, or 14 to 27% of the species' change to the vacuum level. A line also depends on its structure: bonds 0.02 Å shorter moved one molecule's Hf 4f by 0.22 eV.", "substrate": {"about": "Its own lines are of a hole on one atom near the clean slab's middle, which is only 6 Å under its outermost atoms, moved by their initial-state shifts to the mean of that element's atoms there.", "binding_energy_eV": {"Si 2p3/2": {"r²SCAN": 104.93, "HSE06": 105.07, "PBEsol": 105.01}}, "standard_deviation_of_those_atoms'_levels_in_r²SCAN_eV": {"Si": 0.14}, "electronic_permittivity_in_the_slab's_middle_in_r²SCAN": 11.2, "change_of_the_vacuum_level_from_the_clean_face's_in_r²SCAN_eV": -0.33}, "lines": [{"line": "C 1s", "atom": "C1", "which_is": "C in C2H4, bonded to 2 H and C, and to Si of the surface", "atoms_like_it_with_itself": 2, "bond_lengths_ang": {"H": [1.09, 1.1], "C": [1.51], "surface Si": [1.87]}, "height_over_the_clean_face's_outermost_heavy_atom_ang": -0.3, "binding_energy_eV": {"r²SCAN": 289.5, "HSE06": 289.57, "PBEsol": 289.52}, "shifts": [{"from": "free C2H4's C bonded to 2 H and C", "eV": {"r²SCAN": -1.33, "HSE06": -1.28, "PBEsol": -1.41}, "initial-state_part_in_r²SCAN_eV": 1.13, "final-state_part_in_r²SCAN_eV": -2.46}], "in_r²SCAN": {"bader_charge_without_and_with_the_hole_e": [-0.61, -1.36], "species'_gain_of_bader_electrons_with_the_hole": 0.41, "correction_for_the_hole's_images_already_included_eV": 2.62}}, {"line": "Si 2p3/2", "atom": "Si2", "which_is": "surface Si bonded to Cl and 2 Si, and to C of the species", "atoms_like_it_with_itself": 2, "bond_lengths_ang": {"Cl": [2.06], "Si": [2.33, 2.37], "species C": [1.87]}, "height_over_the_clean_face's_outermost_heavy_atom_ang": -1.8, "binding_energy_eV": {"r²SCAN": 105.85, "HSE06": 105.97, "PBEsol": 105.82}, "shifts": [{"from": "the substrate's own line", "eV": {"r²SCAN": 0.92, "HSE06": 0.9, "PBEsol": 0.81}, "initial-state_part_in_r²SCAN_eV": 0.46, "final-state_part_in_r²SCAN_eV": 0.46}], "in_r²SCAN": {"bader_charge_without_and_with_the_hole_e": [1.36, 0.19], "correction_for_the_hole's_images_already_included_eV": 2.46}}], "agreement_of_the_functionals": {"shifts_whose_sign_they_agree_on": 2, "shifts_whose_sign_they_disagree_on": 0, "their_mean_span": "0.12 eV, or 11% of the shifts' mean size"}, "clean_face's_top_atoms'_binding_energies_in_r²SCAN_eV": ["Si bonded to Cl and 3 Si, 1.9 Å deep: 105.80", "Si bonded to 4 Si, 3.2 Å deep: 104.85"], "structure": {"about": "In Å, with z along the outward normal. The atoms with lines are numbered, and the rest of the species and the slab's nearest atoms follow.", "cell_ang": [[10.872, 0.0, 0.0], [0.0, 10.872, 0.0], [0.0, 0.0, 22.0]], "atoms": ["C1 0.00 0.00 0.00", "Si2 2.00 -1.54 -1.54", "C 1.34 -0.69 0.00", "H 2.14 0.01 0.26", "H 1.37 -1.47 0.76", "H -0.02 0.79 0.76", "H -0.80 -0.70 0.28", "Si -0.67 0.84 -1.53", "Cl 3.48 -2.64 -0.61", "Si 3.35 -0.24 -2.92", "Si 0.64 -2.99 -2.84", "Cl -2.18 1.90 -0.60", "Cl 4.75 1.01 0.29", "Cl -3.41 -1.72 0.29", "Si 4.26 1.53 -1.65", "Si -2.92 -2.24 -1.65", "Cl 1.89 3.56 0.31", "Cl -0.55 -4.27 0.30", "Si -2.01 -0.47 -2.93"]}, "run_times": ["the ground state of a slab in VASP, in PBEsol and then r²SCAN, with its answer to a field (86 atoms): 520 s on 16 vCPUs (AMD EPYC).", "the ground state of a slab in VASP, in PBEsol and then r²SCAN and then HSE06 (86 atoms): 665 s on 16 vCPUs (AMD EPYC).", "a core hole of a slab in VASP, in PBEsol and then r²SCAN, 2 runs (86 atoms): 187 to 229 s each on 16 vCPUs (AMD EPYC, Intel Xeon).", "a core hole of a slab in VASP, in PBEsol and then r²SCAN and then HSE06, 2 runs (86 atoms): 359 to 388 s each on 16 vCPUs (AMD EPYC)."]}